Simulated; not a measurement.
{"formula": "YSF", "space_group": "R-3m", "property": "elastic stiffness", "method": {"name": "r²SCAN, from the stresses under strains of about 1% with the atoms relaxed, at 0 K", "program": "dft", "known_error": "In our tests of r²SCAN on semiconductors and insulators without moments, the bulk modulus was typically 6% from the measured one (167 crystals), and the shear modulus 4%, mostly too high (57)."}, "notes": ["The constants are the independent ones, in Voigt's notation, with x along a and y in the plane of a and b.", "The first three moduli are a polycrystal's, as Hill's means of Reuss's and Voigt's bounds, and they give the sound speeds and the Debye temperature. The hydrostatic bulk modulus is a single crystal's, in the limit of zero pressure. The minimum conductivity is Cahill's estimate of what vibrations alone would carry in the same solid fully disordered, at high temperature, and isn't the crystal's.", "An elastically stable crystal can still have unstable vibrations.", "The remaining notes are on the crystal's structure and ground state.", "The gap in r²SCAN is typically 20 to 30% too narrow, by our tests."], "caution": "The crystal's structure or ground state is in some doubt; see the notes after the results.", "structure": {"cell": {"a": 3.998, "c": 25.362}, "sites": [["Y", "3a", 0, 0, 0], ["Y", "3b", 0, 0, 0.5], ["S", "6c", 0, 0, 0.1088], ["F", "6c", 0, 0, 0.3198]], "relaxed_in": "r²SCAN", "starting_structure": "a calculated one from the Open Quantum Materials Database"}, "values": {"bulk_modulus_GPa": 82.6, "shear_modulus_GPa": 36.9, "young_modulus_GPa": 96.4, "poisson_ratio": 0.31, "elastically_stable": true, "elastic_constants_GPa": {"C11": 149, "C12": 48.9, "C13": 45.4, "C33": 166, "C44": 23.6, "C14": -9.8}, "density_g_per_cm3": 3.97, "hydrostatic_bulk_modulus_GPa": 82.6, "bulk_modulus_bounds_GPa": [82.6, 82.7], "shear_modulus_bounds_GPa": [32.7, 41.2], "universal_anisotropy_index": 1.3, "bulk_over_shear_modulus": 2.24, "young_moduli_along_x_y_z_GPa": [121, 121, 145], "linear_compressibilities_along_x_y_z_per_TPa": [4.19, 4.19, 3.73], "longitudinal_sound_speed_km_per_s": 5.76, "transverse_sound_speed_km_per_s": 3.05, "mean_sound_speed_km_per_s": 3.41, "debye_temperature_K": 377, "minimum_lattice_thermal_conductivity_W_per_m_K": 0.91}, "measured": ["Measured on YSF (hexagonal β, P63/mmc): density 3.97 g/cm³ (X-ray density).", "Measured on YSF (hexagonal β, P63/mmc): density 3.93 g/cm³ (293 K, directly measured, not X-ray, direct density measurement)."], "ground_state": {"method": "r²SCAN", "program": "dft", "energy_above_hull_meV_per_atom": 32, "magnetic_order": "none"}, "notes_on_the_results": {"notes": ["The remaining notes are on the crystal's structure and ground state.", "The crystal lies 32 meV per atom above another structure of this formula, one from the Materials Project in space group P4/nmm."]}, "run_times": {"this_property": ["r²SCAN relaxation in a fixed cell for the elastic constants, 5 runs (6 atoms, 200 k-points): from 9 s to 20 s (both of those: 3 steps) on 4 vCPUs (Intel Xeon), summing to 85 s."]}}